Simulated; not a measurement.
{"formula": "Sr3Sn4", "space_group": "Cmcm", "property": "plasma frequency and Fermi velocity", "method": {"name": "r²SCAN", "program": "The DFT code and BoltzTraP2 26.3.1", "known_error": "In our tests on 28 metals, its plasma frequencies missed the measured ones by 13% in the median and were mostly too high, most of all in the magnets Fe and FeSn, at 1.7 and 2.6 times the measured."}, "notes": ["BoltzTraP2 interpolated the bands from 1472 irreducible k-points. The sums over the Fermi surface are at 300 K, without spin–orbit coupling. The plasma frequency is Drude's, unscreened. All electrons are taken to have one mean free path λ, which isn't calculated. Correlations that make electrons heavier are left out."], "values": {"plasma_frequency_eV": 2.24, "rms_fermi_velocity_1e5_m_per_s": 3.86, "resistivity_times_mean_free_path_1e-16_ohm_m2": 44.1, "lowest_plasma_frequency_eV": 1.56, "highest_plasma_frequency_eV": 2.79, "resistivity_times_mean_free_path_along_best_axis_1e-16_ohm_m2": 31.9, "resistivity_times_mean_free_path_along_worst_axis_1e-16_ohm_m2": 81.0}, "structure": {"cell": {"a": 4.941, "b": 12.005, "c": 15.71}, "sites": [["Sr", "4c", 0, 0.0125, 0.25], ["Sr", "8f", 0, 0.2966, 0.0982], ["Sn", "4a", 0, 0, 0], ["Sn", "4c", 0, 0.7311, 0.25], ["Sn", "8f", 0, 0.4158, 0.6022]], "relaxed_in": "r²SCAN", "starting_structure": "a calculated one from the Alexandria database"}, "ground_state": {"method": "r²SCAN", "program": "dft", "energy_above_hull_meV_per_atom": 57, "magnetic_order": "none"}, "notes_on_the_results": {"notes": ["The plasma frequency is 2.79 eV along a, 2.20 along c and 1.56 along b, with a root mean square of 2.24. On their own k-mesh, these sums have 0.43 states per eV and atom at the Fermi level.", "The resistivity times λ is 31.9 × 10⁻¹⁶ Ω m² along a, 41.1 along c and 81.0 along b, with a harmonic mean of 44.1."]}, "run_times": {"this_property": ["r²SCAN single point with band energies, 4 runs (14 atoms, 96 k-points): from 61 s (bands at 238 k-points) to 2.9 min (bands at 320 k-points) on 4 vCPUs, summing to 6.9 min.", "r²SCAN single point with band energies, 4 runs (14 atoms, 96 k-points): from 15 s (bands at 96 k-points) to 62 s (bands at 592 k-points) on 16 vCPUs, summing to 2.5 min.", "r²SCAN single point with band energies (14 atoms, 96 k-points, bands at 1,472 k-points): 5 s on one H100 GPU.", "BoltzTraP2, band interpolation and Boltzmann transport, 5 runs (14 atoms): from 4 s (7 bands, 42 irreducible k-points) to 15 s (7 bands, 1,472 irreducible k-points) on 4 vCPUs (AMD EPYC), summing to 32 s.", "Together these used 71 vCPU-minutes and 5 s of an H100."]}}